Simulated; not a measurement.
{"material": "monolayer h-BN on Ru(11-20)", "family": "monolayer boron nitride on conductors", "design": {"channel": "h-BN", "contact": "Ru", "face": "(11-20)"}, "system": "monolayer h-BN on Ru(11-20)", "channel": "h-BN", "contact": "Ru", "contact_structure": "hcp", "contact_face": "(11-20)", "method": "One unstrained sheet on a slab of the contact, relaxed in r²SCAN+rVV10 by our DFT code, with 0.1 eV of Gaussian smearing, from a structure that the learned potential PET-MAD had chosen and relaxed. The free sheet's HSE06 band edges, with spin–orbit shifts from r²SCAN in VASP, are placed by the electrostatic potential at the sheet's innermost atoms. The values are the cells' weighted mean.", "check_against_measurements": {"summary": "Against published spectra on nine clean conductors (graphite, and faces of Cu, Ni, Pt, Ir, Rh and Ru, such as those of Fernandez et al.), the hole barriers were all too low, by 0.49 eV on average. The change from one contact to another was 0.40 eV off (root mean square), against 0.93 for predicting no change, or 0.39 against 0.52 without Ni. Rh counts at the upper of its two bands, and Ru at an upper band that was read by eye from a figure of Brugger et al. (2008). With the value that they state, the change is 1.14 eV off, against 1.44. A tenth measured contact gave no result. The other properties, the metallic compounds and the layered conductors but graphite weren't compared. These figures are from single relaxations, with no second start close to the contact.", "properties": {"hole barrier": {"bar": "missed, with an error in a change of 1.14 eV if Ru counts at its source's own value, against a bar of 0.40 and 1.44 for predicting no change, though the least resolved change rests on the 0.40 eV that its upper band gives", "least_change_taken_as_resolved": "0.4 eV"}}}, "known_limit": "A grown sheet's large moiré, with its tightly and loosely bound regions, isn't represented. Free h-BN's calculated conduction edge lies at Γ and near the vacuum level, so it is probably a diffuse state outside the sheet, which a contact would move. It was shifted rigidly all the same. The barrier to the sheet's own band at K is about 0.5 eV higher.", "limits": "This is an ideal, clean and static contact to an undoped sheet, unlike a metal that is evaporated straight onto one. The free sheet's edges are moved rigidly, which leaves out the contact's screening of the gap and the mixing of their states. Barriers read from transistors can be far lower. Only pure Fe, Co and Ni have spin, and no charge density wave is looked for, though a contact's free top layer can relax into one. The sheet can shift one thin slab's work function by up to about 0.3 eV.", "caution": "Some of these results are doubtful; see the notes after them.", "definitions": "The electron barrier is the sheet's conduction edge less the Fermi level, and the hole barrier the Fermi level less its valence edge. The spacing is between the two facing planes of atoms. The work of separation parts the two without letting either relax.", "free_sheet": {"structure": "honeycomb", "lattice_A": [2.499, 2.499], "ionisation_energy_eV": 6.576, "electron_affinity_eV": 0.955}, "values": {"electron_barrier_eV": 2.245, "hole_barrier_eV": 3.376, "work_function_of_slab_underside_eV": 4.434, "vacuum_level_change_on_adding_sheet_eV": -0.745, "rigid_work_of_separation_J_per_m2": 1.2, "spacing_between_outer_planes_A": 2.293}, "cells": [{"contact_thickness": "6 planes", "contact_strains": [0.018, -0.0188], "area_A2": 119.02, "weight": 0.5, "values": {"electron_barrier_eV": 2.243, "hole_barrier_eV": 3.378, "work_function_of_slab_underside_eV": 4.489, "vacuum_level_change_on_adding_sheet_eV": -0.803, "rigid_work_of_separation_J_per_m2": 1.198, "spacing_between_outer_planes_A": 2.291}, "largest_force_eV_per_A": 0.018, "structure_from_learned_potential": {"cell_A": [[0.0, 4.329, 0.0], [-27.494, 0.0, 0.0], [0.0, 0.0, 23.053]], "symbols": ["B", "N", "B", "N", "B", "N", "B", "N", "B", "N", "B", "N", "B", "N", "B", "N", "B", "N", "B", "N", "B", "N", "B", "N", "B", "N", "B", "N", "B", "N", "B", "N", "B", "N", "B", "N", "B", "N", "B", "N", "B", "N", "B", "N", "Ru", "Ru", "Ru", "Ru", "Ru", "Ru", "Ru", "Ru", "Ru", "Ru", "Ru", "Ru", "Ru", "Ru", "Ru", "Ru", "Ru", "Ru", "Ru", "Ru", "Ru", "Ru", "Ru", "Ru", "Ru", "Ru", "Ru", "Ru", "Ru", "Ru", "Ru", "Ru", "Ru", "Ru", "Ru", "Ru", "Ru", "Ru", "Ru", "Ru", "Ru", "Ru", "Ru", "Ru", "Ru", "Ru", "Ru", "Ru", "Ru", "Ru", "Ru", "Ru", "Ru", "Ru", "Ru", "Ru", "Ru", "Ru", "Ru", "Ru", "Ru", "Ru", "Ru", "Ru", "Ru", "Ru", "Ru", "Ru", "Ru", "Ru", "Ru", "Ru"], "positions_A": [[-35.762, 3.014, 15.53], [-35.754, 4.458, 15.631], [-37.035, 5.164, 15.714], [-37.019, 6.62, 15.744], [-33.202, 2.999, 15.72], [-33.216, 4.455, 15.741], [-34.475, 5.179, 15.524], [-34.483, 6.623, 15.632], [-30.742, 2.995, 15.861], [-30.733, 4.435, 15.814], [-31.966, 5.191, 15.856], [-31.974, 6.616, 16.053], [-28.201, 2.976, 15.738], [-28.214, 4.433, 15.787], [-29.479, 5.154, 15.658], [-29.484, 6.6, 15.771], [-25.746, 2.981, 15.937], [-25.733, 4.416, 15.993], [-26.964, 5.158, 15.907], [-26.975, 6.589, 16.033], [-23.222, 2.962, 15.762], [-23.233, 4.416, 15.832], [-24.503, 5.13, 15.798], [-24.495, 6.579, 15.842], [-20.762, 2.978, 15.905], [-20.752, 4.411, 15.983], [-21.98, 5.143, 15.909], [-21.99, 6.576, 15.986], [-18.239, 2.966, 15.805], [-18.246, 4.414, 15.845], [-19.521, 5.126, 15.753], [-19.509, 6.581, 15.828], [-15.779, 2.993, 15.908], [-15.766, 4.424, 16.034], [-16.997, 5.145, 15.945], [-17.009, 6.58, 16.0], [-13.267, 2.992, 15.617], [-13.259, 4.436, 15.756], [-14.544, 5.14, 15.723], [-14.53, 6.597, 15.775], [-10.776, 3.029, 15.846], [-10.771, 4.452, 16.046], [-12.0, 5.16, 15.837], [-12.007, 6.6, 15.767], [-22.951, 0.005, 13.595], [-18.338, 0.006, 13.573], [-13.708, -0.005, 13.543], [-9.074, 0.001, 13.518], [-4.66, 0.007, 13.656], [-0.071, 0.007, 13.616], [-24.42, 2.164, 13.572], [-19.808, 2.167, 13.596], [-15.197, 2.166, 13.615], [-10.617, 2.167, 13.658], [-6.192, 2.158, 13.521], [-1.557, 2.158, 13.547], [-25.231, 0.003, 12.292], [-20.63, 0.008, 12.289], [-16.028, 0.006, 12.295], [-11.427, -0.001, 12.301], [-6.868, -0.006, 12.242], [-2.336, -0.003, 12.287], [-26.735, 2.173, 12.296], [-22.132, 2.174, 12.29], [-17.532, 2.17, 12.294], [-12.934, 2.164, 12.286], [-8.403, 2.164, 12.244], [-3.842, 2.167, 12.303], [-27.494, 0.0, 10.928], [-22.911, 0.0, 10.928], [-18.329, 0.0, 10.928], [-13.747, 0.0, 10.928], [-9.165, 0.0, 10.928], [-4.582, 0.0, 10.928], [-1.527, 2.165, 10.928], [-24.439, 2.165, 10.928], [-19.857, 2.165, 10.928], [-15.274, 2.165, 10.928], [-10.692, 2.165, 10.928], [-6.11, 2.165, 10.928], [-2.291, 0.0, 9.59], [-25.202, 0.0, 9.59], [-20.62, 0.0, 9.59], [-16.038, 0.0, 9.59], [-11.456, 0.0, 9.59], [-6.873, 0.0, 9.59], [-3.819, 2.165, 9.59], [-26.73, 2.165, 9.59], [-22.148, 2.165, 9.59], [-17.565, 2.165, 9.59], [-12.983, 2.165, 9.59], [-8.401, 2.165, 9.59], [-4.582, 0.0, 8.216], [-27.494, 0.0, 8.216], [-22.911, 0.0, 8.216], [-18.329, 0.0, 8.216], [-13.747, 0.0, 8.216], [-9.165, 0.0, 8.216], [-6.11, 2.165, 8.216], [-1.527, 2.165, 8.216], [-24.439, 2.165, 8.216], [-19.857, 2.165, 8.216], [-15.274, 2.165, 8.216], [-10.692, 2.165, 8.216], [-6.873, 0.0, 7.0], [-2.291, 0.0, 7.0], [-25.202, 0.0, 7.0], [-20.62, 0.0, 7.0], [-16.038, 0.0, 7.0], [-11.456, 0.0, 7.0], [-8.401, 2.165, 7.0], [-3.819, 2.165, 7.0], [-26.73, 2.165, 7.0], [-22.148, 2.165, 7.0], [-17.565, 2.165, 7.0], [-12.983, 2.165, 7.0]]}, "structure_after_dft": {"cell_A": [[0.0, 4.329, 0.0], [-27.494, 0.0, 0.0], [0.0, 0.0, 23.053]], "symbols": ["B", "N", "B", "N", "B", "N", "B", "N", "B", "N", "B", "N", "B", "N", "B", "N", "B", "N", "B", "N", "B", "N", "B", "N", "B", "N", "B", "N", "B", "N", "B", "N", "B", "N", "B", "N", "B", "N", "B", "N", "B", "N", "B", "N", "Ru", "Ru", "Ru", "Ru", "Ru", "Ru", "Ru", "Ru", "Ru", "Ru", "Ru", "Ru", "Ru", "Ru", "Ru", "Ru", "Ru", "Ru", "Ru", "Ru", "Ru", "Ru", "Ru", "Ru", "Ru", "Ru", "Ru", "Ru", "Ru", "Ru", "Ru", "Ru", "Ru", "Ru", "Ru", "Ru", "Ru", "Ru", "Ru", "Ru", "Ru", "Ru", "Ru", "Ru", "Ru", "Ru", "Ru", "Ru", "Ru", "Ru", "Ru", "Ru", "Ru", "Ru", "Ru", "Ru", "Ru", "Ru", "Ru", "Ru", "Ru", "Ru", "Ru", "Ru", "Ru", "Ru", "Ru", "Ru", "Ru", "Ru", "Ru", "Ru"], "positions_A": [[-35.763, 3.093, 15.562], [-35.764, 4.538, 15.659], [-37.039, 5.245, 15.755], [-37.026, 6.699, 15.769], [-33.203, 3.08, 15.75], [-33.216, 4.534, 15.758], [-34.481, 5.258, 15.554], [-34.48, 6.703, 15.66], [-30.741, 3.077, 15.817], [-30.733, 4.517, 15.748], [-31.964, 5.272, 15.876], [-31.967, 6.692, 16.062], [-28.194, 3.059, 15.774], [-28.194, 4.516, 15.762], [-29.467, 5.242, 15.567], [-29.474, 6.688, 15.733], [-25.749, 3.066, 16.033], [-25.726, 4.499, 16.112], [-26.961, 5.244, 16.014], [-26.982, 6.67, 16.134], [-23.224, 3.045, 15.852], [-23.226, 4.501, 15.862], [-24.501, 5.214, 15.867], [-24.5, 6.665, 15.867], [-20.77, 3.066, 16.034], [-20.749, 4.495, 16.128], [-21.98, 5.231, 16.035], [-22.002, 6.66, 16.128], [-18.249, 3.049, 15.864], [-18.251, 4.5, 15.865], [-19.527, 5.21, 15.851], [-19.524, 6.666, 15.86], [-15.789, 3.08, 16.012], [-15.768, 4.506, 16.133], [-17.001, 5.23, 16.03], [-17.024, 6.664, 16.106], [-13.284, 3.078, 15.563], [-13.276, 4.524, 15.73], [-14.556, 5.224, 15.771], [-14.556, 6.681, 15.76], [-10.785, 3.108, 15.874], [-10.783, 4.528, 16.058], [-12.009, 5.242, 15.81], [-12.016, 6.682, 15.742], [-22.883, -0.023, 13.581], [-18.273, -0.001, 13.564], [-13.71, -0.017, 13.536], [-9.037, -0.005, 13.531], [-4.576, -0.002, 13.611], [0.047, -0.027, 13.598], [-24.495, 2.163, 13.565], [-19.885, 2.14, 13.582], [-15.319, 2.139, 13.598], [-10.698, 2.162, 13.607], [-6.235, 2.159, 13.531], [-1.562, 2.147, 13.536], [-25.213, 0.018, 12.266], [-20.624, 0.021, 12.27], [-16.03, 0.019, 12.266], [-11.435, -0.005, 12.276], [-6.856, -0.008, 12.215], [-2.325, 0.005, 12.264], [-26.737, 2.184, 12.265], [-22.144, 2.186, 12.269], [-17.554, 2.182, 12.266], [-12.95, 2.169, 12.262], [-8.419, 2.155, 12.217], [-3.839, 2.162, 12.277], [-27.494, 0.0, 10.925], [-22.911, 0.0, 10.925], [-18.329, 0.0, 10.925], [-13.747, 0.0, 10.925], [-9.165, 0.0, 10.925], [-4.582, 0.0, 10.925], [-1.527, 2.165, 10.925], [-24.439, 2.165, 10.925], [-19.857, 2.165, 10.925], [-15.274, 2.165, 10.925], [-10.692, 2.165, 10.925], [-6.11, 2.165, 10.925], [-2.291, 0.0, 9.578], [-25.202, 0.0, 9.578], [-20.62, 0.0, 9.578], [-16.038, 0.0, 9.578], [-11.456, 0.0, 9.578], [-6.873, 0.0, 9.578], [-3.819, 2.165, 9.578], [-26.73, 2.165, 9.578], [-22.148, 2.165, 9.578], [-17.565, 2.165, 9.578], [-12.983, 2.165, 9.578], [-8.401, 2.165, 9.578], [-4.582, 0.0, 8.196], [-27.494, 0.0, 8.196], [-22.911, 0.0, 8.196], [-18.329, 0.0, 8.196], [-13.747, 0.0, 8.196], [-9.165, 0.0, 8.196], [-6.11, 2.165, 8.196], [-1.527, 2.165, 8.196], [-24.439, 2.165, 8.196], [-19.857, 2.165, 8.196], [-15.274, 2.165, 8.196], [-10.692, 2.165, 8.196], [-6.873, 0.0, 6.969], [-2.291, 0.0, 6.969], [-25.202, 0.0, 6.969], [-20.62, 0.0, 6.969], [-16.038, 0.0, 6.969], [-11.456, 0.0, 6.969], [-8.401, 2.165, 6.969], [-3.819, 2.165, 6.969], [-26.73, 2.165, 6.969], [-22.148, 2.165, 6.969], [-17.565, 2.165, 6.969], [-12.983, 2.165, 6.969]]}}, {"contact_thickness": "7 planes", "contact_strains": [0.018, -0.0188], "area_A2": 119.02, "weight": 0.5, "values": {"electron_barrier_eV": 2.248, "hole_barrier_eV": 3.373, "work_function_of_slab_underside_eV": 4.38, "vacuum_level_change_on_adding_sheet_eV": -0.688, "rigid_work_of_separation_J_per_m2": 1.203, "spacing_between_outer_planes_A": 2.294}, "largest_force_eV_per_A": 0.025, "structure_from_learned_potential": {"cell_A": [[0.0, 4.329, 0.0], [-27.494, 0.0, 0.0], [0.0, 0.0, 24.413]], "symbols": ["B", "N", "B", "N", "B", "N", "B", "N", "B", "N", "B", "N", "B", "N", "B", "N", "B", "N", "B", "N", "B", "N", "B", "N", "B", "N", "B", "N", "B", "N", "B", "N", "B", "N", "B", "N", "B", "N", "B", "N", "B", "N", "B", "N", "Ru", "Ru", "Ru", "Ru", "Ru", "Ru", "Ru", "Ru", "Ru", "Ru", "Ru", "Ru", "Ru", "Ru", "Ru", "Ru", "Ru", "Ru", "Ru", "Ru", "Ru", "Ru", "Ru", "Ru", "Ru", "Ru", "Ru", "Ru", "Ru", "Ru", "Ru", "Ru", "Ru", "Ru", "Ru", "Ru", "Ru", "Ru", "Ru", "Ru", "Ru", "Ru", "Ru", "Ru", "Ru", "Ru", "Ru", "Ru", "Ru", "Ru", "Ru", "Ru", "Ru", "Ru", "Ru", "Ru", "Ru", "Ru", "Ru", "Ru", "Ru", "Ru", "Ru", "Ru", "Ru", "Ru", "Ru", "Ru", "Ru", "Ru", "Ru", "Ru", "Ru", "Ru", "Ru", "Ru", "Ru", "Ru", "Ru", "Ru", "Ru", "Ru", "Ru", "Ru"], "positions_A": [[-36.552, 0.866, 17.204], [-36.559, 2.29, 17.406], [-37.788, 3.001, 17.074], [-37.802, 4.458, 17.094], [-34.063, 0.828, 16.99], [-34.069, 2.274, 17.118], [-35.328, 2.997, 17.205], [-35.32, 4.437, 17.147], [-31.548, 0.831, 17.264], [-31.561, 2.262, 17.392], [-32.785, 2.978, 17.091], [-32.798, 4.434, 17.135], [-29.089, 0.802, 17.151], [-29.082, 2.252, 17.194], [-30.332, 2.983, 17.295], [-30.319, 4.418, 17.352], [-26.567, 0.815, 17.27], [-26.577, 2.248, 17.349], [-27.808, 2.963, 17.117], [-27.819, 4.417, 17.186], [-24.11, 0.796, 17.107], [-24.098, 2.252, 17.182], [-25.35, 2.979, 17.266], [-25.34, 4.412, 17.346], [-21.586, 0.817, 17.302], [-21.599, 2.251, 17.359], [-22.828, 2.965, 17.158], [-22.835, 4.414, 17.196], [-19.134, 0.811, 17.086], [-19.12, 2.268, 17.133], [-20.369, 2.994, 17.268], [-20.356, 4.424, 17.396], [-16.59, 0.832, 17.207], [-16.597, 2.272, 17.142], [-17.856, 2.992, 16.986], [-17.848, 4.437, 17.12], [-14.131, 0.836, 17.074], [-14.115, 2.293, 17.102], [-15.366, 3.03, 17.212], [-15.359, 4.454, 17.413], [-11.569, 0.852, 16.878], [-11.576, 2.297, 16.987], [-12.857, 3.016, 16.881], [-12.848, 4.461, 16.989], [-22.916, 0.006, 14.932], [-18.282, -0.004, 14.906], [-13.646, 0.001, 14.881], [-9.242, 0.008, 15.018], [-4.65, 0.006, 14.975], [-0.035, 0.005, 14.956], [-24.395, 2.166, 14.955], [-19.778, 2.167, 14.975], [-15.195, 2.168, 15.022], [-10.785, 2.159, 14.881], [-6.145, 2.156, 14.904], [-1.514, 2.165, 14.931], [-25.21, 0.008, 13.646], [-20.607, 0.006, 13.652], [-16.005, 0.0, 13.659], [-11.448, -0.005, 13.596], [-6.916, -0.003, 13.642], [-2.317, 0.003, 13.648], [-26.716, 2.174, 13.647], [-22.115, 2.17, 13.65], [-17.516, 2.164, 13.643], [-12.988, 2.164, 13.598], [-8.427, 2.167, 13.659], [-3.825, 2.172, 13.652], [-27.494, 0.0, 12.295], [-22.911, 0.0, 12.295], [-18.329, 0.0, 12.295], [-13.747, 0.0, 12.295], [-9.165, 0.0, 12.295], [-4.582, 0.0, 12.295], [-1.527, 2.165, 12.295], [-24.439, 2.165, 12.295], [-19.857, 2.165, 12.295], [-15.274, 2.165, 12.295], [-10.692, 2.165, 12.295], [-6.11, 2.165, 12.295], [-2.291, 0.0, 10.952], [-25.202, 0.0, 10.952], [-20.62, 0.0, 10.952], [-16.038, 0.0, 10.952], [-11.456, 0.0, 10.952], [-6.873, 0.0, 10.952], [-3.819, 2.165, 10.952], [-26.73, 2.165, 10.952], [-22.148, 2.165, 10.952], [-17.565, 2.165, 10.952], [-12.983, 2.165, 10.952], [-8.401, 2.165, 10.952], [-4.582, 0.0, 9.565], [-27.494, 0.0, 9.565], [-22.911, 0.0, 9.565], [-18.329, 0.0, 9.565], [-13.747, 0.0, 9.565], [-9.165, 0.0, 9.565], [-6.11, 2.165, 9.565], [-1.527, 2.165, 9.565], [-24.439, 2.165, 9.565], [-19.857, 2.165, 9.565], [-15.274, 2.165, 9.565], [-10.692, 2.165, 9.565], [-6.873, 0.0, 8.238], [-2.291, 0.0, 8.238], [-25.202, 0.0, 8.238], [-20.62, 0.0, 8.238], [-16.038, 0.0, 8.238], [-11.456, 0.0, 8.238], [-8.401, 2.165, 8.238], [-3.819, 2.165, 8.238], [-26.73, 2.165, 8.238], [-22.148, 2.165, 8.238], [-17.565, 2.165, 8.238], [-12.983, 2.165, 8.238], [-9.165, 0.0, 7.0], [-4.582, 0.0, 7.0], [-27.494, 0.0, 7.0], [-22.911, 0.0, 7.0], [-18.329, 0.0, 7.0], [-13.747, 0.0, 7.0], [-10.692, 2.165, 7.0], [-6.11, 2.165, 7.0], [-1.527, 2.165, 7.0], [-24.439, 2.165, 7.0], [-19.857, 2.165, 7.0], [-15.274, 2.165, 7.0]]}, "structure_after_dft": {"cell_A": [[0.0, 4.329, 0.0], [-27.494, 0.0, 0.0], [0.0, 0.0, 24.413]], "symbols": ["B", "N", "B", "N", "B", "N", "B", "N", "B", "N", "B", "N", "B", "N", "B", "N", "B", "N", "B", "N", "B", "N", "B", "N", "B", "N", "B", "N", "B", "N", "B", "N", "B", "N", "B", "N", "B", "N", "B", "N", "B", "N", "B", "N", "Ru", "Ru", "Ru", "Ru", "Ru", "Ru", "Ru", "Ru", "Ru", "Ru", "Ru", "Ru", "Ru", "Ru", "Ru", "Ru", "Ru", "Ru", "Ru", "Ru", "Ru", "Ru", "Ru", "Ru", "Ru", "Ru", "Ru", "Ru", "Ru", "Ru", "Ru", "Ru", "Ru", "Ru", "Ru", "Ru", "Ru", "Ru", "Ru", "Ru", "Ru", "Ru", "Ru", "Ru", "Ru", "Ru", "Ru", "Ru", "Ru", "Ru", "Ru", "Ru", "Ru", "Ru", "Ru", "Ru", "Ru", "Ru", "Ru", "Ru", "Ru", "Ru", "Ru", "Ru", "Ru", "Ru", "Ru", "Ru", "Ru", "Ru", "Ru", "Ru", "Ru", "Ru", "Ru", "Ru", "Ru", "Ru", "Ru", "Ru", "Ru", "Ru", "Ru", "Ru"], "positions_A": [[-36.547, 0.933, 17.242], [-36.551, 2.354, 17.424], [-37.786, 3.071, 17.108], [-37.798, 4.526, 17.117], [-34.05, 0.9, 16.941], [-34.056, 2.347, 17.099], [-35.323, 3.067, 17.185], [-35.315, 4.506, 17.125], [-31.542, 0.902, 17.373], [-31.564, 2.328, 17.493], [-32.776, 3.047, 17.138], [-32.776, 4.504, 17.126], [-29.083, 0.87, 17.229], [-29.082, 2.321, 17.221], [-30.331, 3.053, 17.39], [-30.307, 4.486, 17.473], [-26.563, 0.887, 17.389], [-26.586, 2.316, 17.483], [-27.806, 3.031, 17.206], [-27.809, 4.487, 17.217], [-24.112, 0.866, 17.205], [-24.109, 2.322, 17.216], [-25.355, 3.052, 17.389], [-25.332, 4.481, 17.483], [-21.587, 0.888, 17.388], [-21.611, 2.321, 17.469], [-22.835, 3.035, 17.227], [-22.836, 4.486, 17.22], [-19.142, 0.883, 17.135], [-19.142, 2.34, 17.123], [-20.376, 3.067, 17.371], [-20.354, 4.493, 17.492], [-16.594, 0.903, 17.177], [-16.602, 2.342, 17.115], [-17.869, 3.066, 16.932], [-17.862, 4.512, 17.095], [-14.131, 0.908, 17.112], [-14.118, 2.362, 17.125], [-15.37, 3.098, 17.24], [-15.367, 4.519, 17.421], [-11.57, 0.92, 16.914], [-11.569, 2.366, 17.021], [-12.854, 3.084, 16.921], [-12.855, 4.531, 17.02], [-22.85, 0.008, 14.924], [-18.275, -0.019, 14.901], [-13.607, -0.004, 14.894], [-9.165, -0.004, 14.96], [-4.553, -0.031, 14.952], [0.017, -0.018, 14.938], [-24.456, 2.146, 14.939], [-19.884, 2.134, 14.952], [-15.276, 2.161, 14.957], [-10.831, 2.16, 14.894], [-6.162, 2.147, 14.901], [-1.589, 2.172, 14.924], [-25.204, 0.015, 13.628], [-20.609, 0.01, 13.621], [-16.014, -0.003, 13.628], [-11.434, -0.012, 13.573], [-6.902, 0.001, 13.619], [-2.302, 0.014, 13.621], [-26.728, 2.18, 13.628], [-22.137, 2.178, 13.621], [-17.537, 2.165, 13.617], [-13.005, 2.151, 13.574], [-8.424, 2.162, 13.629], [-3.829, 2.175, 13.62], [-27.494, 0.0, 12.28], [-22.911, 0.0, 12.28], [-18.329, 0.0, 12.28], [-13.747, 0.0, 12.28], [-9.165, 0.0, 12.28], [-4.582, 0.0, 12.28], [-1.527, 2.165, 12.28], [-24.439, 2.165, 12.28], [-19.857, 2.165, 12.28], [-15.274, 2.165, 12.28], [-10.692, 2.165, 12.28], [-6.11, 2.165, 12.28], [-2.291, 0.0, 10.937], [-25.202, 0.0, 10.937], [-20.62, 0.0, 10.937], [-16.038, 0.0, 10.937], [-11.456, 0.0, 10.937], [-6.873, 0.0, 10.937], [-3.819, 2.165, 10.937], [-26.73, 2.165, 10.937], [-22.148, 2.165, 10.937], [-17.565, 2.165, 10.937], [-12.983, 2.165, 10.937], [-8.401, 2.165, 10.937], [-4.582, 0.0, 9.559], [-27.494, 0.0, 9.559], [-22.911, 0.0, 9.559], [-18.329, 0.0, 9.559], [-13.747, 0.0, 9.559], [-9.165, 0.0, 9.559], [-6.11, 2.165, 9.559], [-1.527, 2.165, 9.559], [-24.439, 2.165, 9.559], [-19.857, 2.165, 9.559], [-15.274, 2.165, 9.559], [-10.692, 2.165, 9.559], [-6.873, 0.0, 8.221], [-2.291, 0.0, 8.221], [-25.202, 0.0, 8.221], [-20.62, 0.0, 8.221], [-16.038, 0.0, 8.221], [-11.456, 0.0, 8.221], [-8.401, 2.165, 8.221], [-3.819, 2.165, 8.221], [-26.73, 2.165, 8.221], [-22.148, 2.165, 8.221], [-17.565, 2.165, 8.221], [-12.983, 2.165, 8.221], [-9.165, 0.0, 6.971], [-4.582, 0.0, 6.971], [-27.494, 0.0, 6.971], [-22.911, 0.0, 6.971], [-18.329, 0.0, 6.971], [-13.747, 0.0, 6.971], [-10.692, 2.165, 6.971], [-6.11, 2.165, 6.971], [-1.527, 2.165, 6.971], [-24.439, 2.165, 6.971], [-19.857, 2.165, 6.971], [-15.274, 2.165, 6.971]]}}], "notes_on_the_results": {"notes": ["in the first cell, the atoms of the sheet's lowest plane lie from 1.98 to 2.56 Å over the contact's top plane, and the barriers are means over places that differ by up to 0.58 eV", "in the second cell, the atoms of the sheet's lowest plane lie from 1.99 to 2.57 Å over the contact's top plane, and the barriers are means over places that differ by up to 0.60 eV", "the sheet is chemically bound, by over 1 J/m², so mixed states may lie in its gap, and the barriers only say where the free sheet's edges would lie"]}, "run_times": ["starting structure from the learned potential PET-MAD, 2 runs (116 to 128 atoms): 77 to 88 s each on 16 vCPUs (AMD EPYC, Intel Xeon).", "r²SCAN+rVV10 relaxation in our DFT code, 2 runs (116 to 128 atoms): 605 to 1,460 s each on 60 vCPUs (AMD EPYC, Intel Xeon).", "r²SCAN+rVV10 single point in our DFT code, 2 runs (116 to 128 atoms): 172 to 291 s each on 60 vCPUs (AMD EPYC).", "r²SCAN+rVV10 single points on the whole and its two parts in our DFT code, 2 runs (116 to 128 atoms): 164 to 210 s each on 60 vCPUs (AMD EPYC)."]}